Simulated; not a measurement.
{"title": "A matched pair for the selective deposition of HfO₂: Hf(NMe₂)₄, with IiPr as the inhibitor, on Cu(111) and on SiO₂", "precursor": "Hf(NMe₂)₄ [tetrakis(dimethylamido)hafnium]", "inhibitor": "IiPr [1,3-diisopropylimidazol-2-ylidene]", "series": ["Selective deposition: Hf(NMe₂)₄ [tetrakis(dimethylamido)hafnium], after each inhibitor, on two surfaces. The first is bare Cu(111), and the second is amorphous SiO₂ with 4.1 OH per nm²"], "method": "Plane-wave PAW DFT, on periodic slabs. Learned potentials quenched any glass and proposed the poses and paths, and r²SCAN+rVV10 refined the lowest, so it gives the structures, bond lengths and charges. The other functionals' energies are single points on those structures, with hybrids only where the slab has a gap. A lower pose or path may exist, and only a few sorts of first reaction were searched. On a layer those were up to three sorts at what is left of the surface, and one attack on the inhibitor.", "known_errors": "Such calculations failed our test of whether they predict a measured selectivity. A kinetic rule, which we fixed beforehand, turned their energies into a call of growth on one surface, on the other, or with no selectivity. It was right for 22 of 50 published cases (44%), where always saying “no selectivity” is right for 25. Of the 25 selective cases it got 6 and had 3 backwards, and it called 9 of the other 25 selective. Where all the functionals agreed it was right for 19 of 38. On 24 further cases it got 11, as does that same guess. This tests the slabs, the energies and that rule together, and says nothing of any one energy's accuracy. The simpler comparisons of rates that are given here weren't tested themselves, and neither they nor the methods' agreement should be read as a forecast of whether or where a film grows. Each surface is one small, ideal patch, which is taken to stay as it is. A rate is that of the most reactive site that was found, however scarce, so a face with few such sites can seem as reactive as one with many. Steps, grain boundaries, dirt, later reactions, the precursor's decomposition in the gas and the growth of nuclei are left out, so a ratio of first steps' rates isn't a film's selectivity. This method's transition states missed our check against measurements: r²SCAN+rVV10 put 18 of 19, mostly of small molecules on silicon and metals, lower against the gas than experiments do, and was off by 0.38 eV on average (76% of their mean size, or 3.7 decades in a rate at 250 °C), and rev-vdW-DF2 by 0.30 eV (59%). A second check judged r²SCAN+rVV10's mean errors by pass marks that we fixed beforehand. Its measurements are mostly of small molecules, and its desorptions mostly of weakly bound ones, near 200 K. The 55 free-energy barriers to desorption from metals were 22% off, mostly too high, which passes, but is no better than guessing one value for all (rev-vdW-DF2 was 30% off, mostly too low, and misses). Without Au and Ag r²SCAN+rVV10's error is 32%, which would miss. The 31 on bare oxides and graphite were 18% off, which passes (rev-vdW-DF2 was 29% off, and misses). The 20 prefactors of desorption were 1.5 decades off, mostly too high, which only just passes, but is no better than guessing one value for all. The 16 free-energy barriers to a first reaction on metals were 26% off, mostly too low, which misses (rev-vdW-DF2 was 26% off, mostly too low, and misses). The 14 free-energy barriers to a layer's decomposition on metals were 51% off, mostly too high, which misses, and is no better than guessing one value for all (rev-vdW-DF2 was 50% off, and misses). The worst was four times too high, in a perfect layer that left its fragments no free site, and 3 more layers gave no value. The 10 chances that a precursor reacts at a collision were 4.2 decades off, too high in 8, which misses, and is no better than guessing one value for all (rev-vdW-DF2 was 4.0 decades off, too high in 8, and misses). About half of those references are our estimates from the dose that saturates a face, whereas the calculation is for its best site. The 12 chances that H₂ or CH₄ reacts at a collision with a metal were 1.6 decades off, too high in 12, which passes (rev-vdW-DF2 was 1.0 decades off, too high in 10, and passes). The 43 full layers' densities were 27% off, which misses. On metals the outcome was right for 42 of 43 molecules that react on heating, and 18 of 27 that leave whole, which misses. Another 5 of its slowest cases hadn't ended. No rate was checked for a precursor of Mo, Ru or Hf, on a native oxide, or for any precursor on a layer. The SiO₂ slab isn't in its lowest form. The values here count from the slab as it was prepared, unless they say otherwise.", "definitions": "Energies are electronic ones, in eV, with no zero-point term. A binding energy, a top and a reaction energy count from the surface and the molecule apart, and are negative where they lie lower. A reaction's top is its highest saddle, or what stands in for one, and its products may lie higher still. Its barrier is that top above the whole molecule's bound state, as it's given. No barrier was searched between that state and the gas or a path's start, so the desorption barrier is taken as the binding's size. A reaction's values are those of the site where its path was followed, and its product may lie lower at another. A table of the fastest reaction's rates takes each method's own fastest at each temperature. But on a layer each reaction's way in from the gas was followed too, and gives the top where it's the harder step. A star marks what is bound to the surface, and ·H a molecule or ligand that has taken up a hydrogen.", "rates": {"about": "Rates are by transition-state theory, from each named method's energies on r²SCAN+rVV10's structures, with a value for each temperature. The spread is the range of the methods' logarithms. rev-vdW-DF2 and optB88-vdW are close kin, so their agreement shows little. Gases are ideal, with their translation, rigid rotation, symmetry number and spin. Calculated vibrations are r²SCAN+rVV10's harmonic ones, of the whole molecule and of the surface's light atoms that it engages. A small imaginary one counts as real, and any under 50 cm⁻¹ is raised to that. Estimated vibrations come from a rule of ours, which turns a gas's rigid motions into soft vibrations and is fitted to calculated ones, so their prefactors are only typical ones. On 919 calculated states, most of them outside that fit, it misses the free energy's thermal part by 12% on average (about 13-fold in a rate at 280 °C), and by far more with bulky ligands, so it's shifted to match a like calculated state where there is one. For a bulky precursor that is bonded or reacting on an insulator's layer, that shift instead comes from fits of ours to how tightly its structure is held, made on about 4,000 calculated states. With each face left out in turn, they miss those states' thermal part by 5% on average (about threefold in a rate at 250 °C). They're less sure in the most crowded states, and at a top that is no saddle. On a conductor's layer the same fits are used, and are less sure, since they were made on insulators. They're corrected there by half of their mean miss on the clean face, for that precursor or else for others. Every site is taken to cover 0.2 nm², to match the calculated one, to ignore its neighbours and to trap each molecule that strikes it while it's empty. Desorption follows from that by detailed balance. “At once” marks a constant over kT/h, about 10¹³ s⁻¹, where this theory fails and no spread is given. A reaction's rate is how fast an unreacted site is converted for good, if that were its only reaction. A product can fall back until its by-product leaves, or until a further step uses it up, which is assumed to take a second. Only the time that a site spends unreacted is counted, so a rate can exceed that step's. A reaction with no barrier, whose product lies below the bound molecule, is taken straight from the gas, with no wait as that molecule, so its rate is an upper limit. An H atom that splits off an arriving molecule on a metal is assumed not to return. The rate includes the wait for a molecule, so it can't exceed the collisions, and methods that all reach that limit may still differ on the barrier. Tunnelling, other conformers and a weakly bound molecule's free gliding are left out, so the spread isn't the whole error. These are single steps on an ideal face, and not rates of growth.", "celsius": [150, 250, 350], "pressures_Pa": {"precursor": 10, "inhibitor": 100}}, "surfaces": {"Cu(111)": {"is": "bare Cu(111)", "work_function_eV": {"r²SCAN+rVV10": 4.94}}, "SiO₂": {"is": "amorphous SiO₂ with 4.1 OH per nm²", "note": "This is one patch of 1.5 nm² of one glass, whose sites differ from each other and from other patches'. It has strained small rings, and hollows about 5 Å deep.", "slab's_band_edges_from_the_vacuum_eV": {"r²SCAN+rVV10": {"highest_filled": -8.15, "lowest_empty": -1.93}, "HSE06-D3(BJ)": {"highest_filled": -9.09, "lowest_empty": -1.75}}}}, "precursor_on_the_clean_surfaces": {"Cu(111)": "It isn't given here.", "SiO₂": "It isn't given here."}, "inhibitor_on_the_clean_surfaces": {"Cu(111)": {"cell": "1.48 nm², 108 atoms before the gas, 3×3 k-points and 510 eV", "whole_molecule": {"held_by": "1 bond between its C and the face's Cu", "shortest_distances_Å": {"its C to the face's Cu": 2.0}, "bader_charge_of_the_bound_molecule_e": 0.12, "binding_energy_eV": {"r²SCAN+rVV10": -2.29, "rev-vdW-DF2": -1.95, "optB88-vdW": -2.1, "spread": "0.34 eV (15%)"}, "vibrations": "calculated", "desorption": {"log10_prefactor_per_second_at_250_C": 17.9, "log10_rate_constant_per_second": {"r²SCAN+rVV10": [-8.6, -3.5, -0.1], "rev-vdW-DF2": [-4.5, -0.2, 2.7], "optB88-vdW": [-6.4, -1.7, 1.4], "spread": [4.1, 3.3, 2.8]}}}, "fastest_reaction_by_r²SCAN+rVV10_at_250_C": {"equation": "IiPr → C₉H₁₅N₂* + H*, by C–H scission", "doubts": ["Some of these results are doubtful; see the notes after them."], "sort": "scission of one of its C–H bonds", "lengths_at_its_top_Å": {"C–H, parting": 1.69}, "bader_charge_of_the_gas's_atoms_at_its_end_e": -0.52, "reaction_energy_eV": {"r²SCAN+rVV10": -1.72, "rev-vdW-DF2": -1.18, "optB88-vdW": -1.25, "spread": "0.54 eV (31%)"}, "vibrations": "calculated", "log10_prefactor_per_second_at_250_C": 12.5, "notes_on_the_results": {"doubts": ["By r²SCAN+rVV10 at 250 °C its H could return within a second, so its rate holds only if that H is carried off.", "Its reaction energy is that of a lower form of the product, to which no way was calculated."]}}}, "SiO₂": {"whole_molecule": {"held_by": "1 bond between its C and the face's Si", "shortest_distances_Å": {"its C to the face's Si": 1.94}, "bader_charge_of_the_bound_molecule_e": 0.11, "binding_energy_eV": {"r²SCAN+rVV10": -1.64, "rev-vdW-DF2": -1.61, "optB88-vdW": -1.89, "HSE06-D3(BJ)": -1.73, "ωB97M-V": -1.66, "spread": "0.28 eV (17%)"}, "vibrations": "calculated", "desorption": {"log10_prefactor_per_second_at_250_C": 18.3, "log10_rate_constant_per_second": {"r²SCAN+rVV10": [0.4, 3.9, 6.2], "rev-vdW-DF2": [0.9, 4.2, 6.5], "optB88-vdW": [-2.5, 1.5, 4.2], "HSE06-D3(BJ)": [-0.5, 3.1, 5.5], "ωB97M-V": [0.3, 3.8, 6.1], "spread": [3.4, 2.7, 2.3]}}}, "fastest_reaction_by_r²SCAN+rVV10_at_250_C": {"equation": "O–H* + IiPr → O* and (IiPr·H)*", "doubts": ["Some of these results are doubtful; see the notes after them."], "sort": "protonation of its carbene by the face's O–H", "bader_charge_of_the_gas's_atoms_at_its_end_e": 0.7, "reaction_energy_eV": {"r²SCAN+rVV10": -2.43, "rev-vdW-DF2": -2.38, "optB88-vdW": -2.75, "HSE06-D3(BJ)": -2.48, "ωB97M-V": -2.36, "spread": "0.39 eV (16%)"}, "vibrations": "calculated", "notes_on_the_results": {"doubts": ["No barrier was found on the path to its product, so its rate is an upper limit."]}}}}, "inhibitor_layers": {"Cu(111)": {"form": "a layer of whole IiPr molecules (IiPr → IiPr*)", "molecules_in_the_cell": 2, "molecules_per_nm2": 1.3, "height_Å": 5.4, "bonds_to_the_face": {"C–Cu": {"for_each_molecule": 1.0, "mean_Å": 2.01}}, "share_of_the_face_hidden_from_above": 0.72, "widest_opening_from_above_Å": 2.8, "widest_opening_with_one_missing_Å": 7.0, "energy_of_adding_the_first_eV": {"r²SCAN+rVV10": -2.29, "rev-vdW-DF2": -1.96, "optB88-vdW": -2.12, "spread": "0.33 eV (14%)"}}, "SiO₂": {"form": "a layer of C₉H₁₇N₂ from IiPr, in place of some of the face's H (IiPr + H* → C₉H₁₇N₂*)", "doubts": ["Some of these results are doubtful; see the notes after them."], "molecules_in_the_cell": 1, "molecules_per_nm2": 0.7, "height_Å": 3.5, "share_of_the_face_hidden_from_above": 0.36, "widest_opening_from_above_Å": 8.3, "face's_protons_left_in_the_cell": {"O–H": 5}, "energy_of_adding_the_first_eV": {"r²SCAN+rVV10": -2.48, "rev-vdW-DF2": -2.45, "optB88-vdW": -2.82, "HSE06-D3(BJ)": -2.54, "ωB97M-V": -2.44, "spread": "0.38 eV (15%)"}, "notes_on_the_results": {"doubts": ["The layer that we call full hides 36% of the face, not counting the face's own groups, and has an opening 8.3 Å wide. One more molecule can be added, and only our criterion on its energy stops the layer there."]}}}, "precursor_on_a_full_layer": {"Cu(111)": {"note": "These take the layer as given, though r²SCAN+rVV10 doesn't show it to stay at 350 °C.", "cell": "1.48 nm², with 162 atoms in the slab and its layer, 2×2 k-points and a cutoff of 510 eV", "not_searched": ["No attack on the inhibitor was searched, since none of the usual sorts suits it and this precursor."], "whole_molecule": {"held_by": "no bond or hydrogen bond, going by distances", "shortest_distances_Å": {"its H to the face's Cu": 2.82}, "height_of_its_Hf_above_the_undisturbed_layer's_highest_heavy_atom_Å": 1.1, "bader_charge_of_the_bound_molecule_e": -0.05, "binding_energy_eV": {"r²SCAN+rVV10": -0.92, "rev-vdW-DF2": -0.73, "optB88-vdW": -1.14, "spread": "0.41 eV (45%)"}, "vibrations": "estimated", "desorption": {"log10_prefactor_per_second_at_250_C": 19.1, "log10_rate_constant_per_second": {"r²SCAN+rVV10": [9.5, 11.4, 12.6], "rev-vdW-DF2": [11.8, "at once", "at once"], "optB88-vdW": [6.9, 9.2, 10.8], "spread": [4.9, null, null]}}}, "fastest_reaction_by_r²SCAN+rVV10_at_250_C": {"equation": "Hf(NMe₂)₄ → C₈H₂₃HfN₄* + H*, by C–H scission", "doubts": ["Some of these results are doubtful; see the notes after them."], "sort": "scission of one of its C–H bonds", "lengths_at_its_top_Å": {"C–H, parting": 2.03}, "reaction_energy_eV": {"r²SCAN+rVV10": 0.15, "rev-vdW-DF2": 0.57, "optB88-vdW": 0.23, "spread": "0.42 eV (280%)"}, "vibrations": "estimated", "log10_prefactor_per_second_at_250_C": 11.8, "notes_on_the_results": {"doubts": ["By r²SCAN+rVV10 at 250 °C its H could return within a second, so its rate holds only if that H is carried off."]}}, "other_reactions": [{"equation": "Hf(NMe₂)₄ → Hf(NMe₂)₃* + NMe₂*", "doubts": ["Some of these results are doubtful; see the notes after them."], "r²SCAN+rVV10": {"reaction_energy_eV": 0.62}, "notes_on_the_results": {"doubts": ["At 250 °C its product mostly falls back.", "Its saddle wasn't followed down to the reactants and the products.", "The search moved inhibitors by up to 2.6 Å across the face, and the energies include that. No barrier to those moves was calculated, so the layer may block more than this shows."]}}]}, "SiO₂": {"note": "These take the layer as given, though r²SCAN+rVV10 doesn't show it to stay at 350 °C.", "doubts": ["Some of these results are doubtful; see the notes after them."], "not_searched": ["No attack on the inhibitor was searched, since none of the usual sorts suits it and this precursor."], "whole_molecule": {"held_by": "bonding of its Hf to the face's O and hydrogen bonding of its N to the face's H", "shortest_distances_Å": {"its N to the face's H": 1.53, "its Hf to the face's O": 2.27}, "height_of_its_Hf_above_the_undisturbed_layer's_highest_heavy_atom_Å": -0.1, "bader_charge_of_the_bound_molecule_e": 0.08, "binding_energy_eV": {"r²SCAN+rVV10": -1.51, "rev-vdW-DF2": -1.23, "optB88-vdW": -1.61, "HSE06-D3(BJ)": -1.4, "ωB97M-V": -1.55, "spread": "0.38 eV (25%)"}, "vibrations": "estimated", "desorption": {"log10_prefactor_per_second_at_250_C": 22.0, "log10_rate_constant_per_second": {"r²SCAN+rVV10": [5.1, 8.4, 10.6], "rev-vdW-DF2": [8.5, 11.1, 12.8], "optB88-vdW": [3.9, 7.4, 9.7], "HSE06-D3(BJ)": [6.4, 9.4, 11.4], "ωB97M-V": [4.6, 8.0, 10.2], "spread": [4.6, 3.7, 3.1]}}}, "notes_on_the_results": {"doubts": ["A proton of the surface has already moved in the bound state, from which no path was searched, so a barrier from it is an upper limit, and a rate that waits on it a lower one.", "Other bonds changed too, or an inhibitor was pushed up, and the energies include that."]}}}, "precursor_on_a_layer_with_one_molecule_missing": {"Cu(111)": {"note": "These take the layer as given, though r²SCAN+rVV10 doesn't show it to stay at 350 °C.", "cell": "1.48 nm², with 135 atoms in the slab and its layer, 2×2 k-points and a cutoff of 510 eV", "not_searched": ["No further reaction was searched, since in the learned potential the precursor reacts freely with the face itself."], "whole_molecule": {"held_by": "bonding of its Hf to the face's Cu and bonding of its N to the face's Cu", "shortest_distances_Å": {"its N to the face's Cu": 2.06, "its Hf to the face's Cu": 2.84}, "height_of_its_Hf_above_the_undisturbed_layer's_highest_heavy_atom_Å": -1.9, "bader_charge_of_the_bound_molecule_e": 0.02, "binding_energy_eV": {"r²SCAN+rVV10": -1.65, "rev-vdW-DF2": -1.04, "optB88-vdW": -1.35, "spread": "0.61 eV (37%)"}, "vibrations": "estimated", "desorption": {"log10_prefactor_per_second_at_250_C": 23.9, "log10_rate_constant_per_second": {"r²SCAN+rVV10": [5.3, 8.9, 11.3], "rev-vdW-DF2": [12.5, "at once", "at once"], "optB88-vdW": [8.8, 11.7, "at once"], "spread": [7.2, null, null]}}}, "fastest_reaction_by_r²SCAN+rVV10_at_250_C": {"equation": "Hf(NMe₂)₄ → C₈H₂₃HfN₄* + H*, by C–H scission", "doubts": ["Its product was made from a whole precursor that had reached the metal, by moving one H atom, and no path to that form was searched.", "Some of these results are doubtful; see the notes after them."], "sort": "scission of one of its C–H bonds", "lengths_at_its_top_Å": {"C–H, parting": 1.67}, "reaction_energy_eV": {"r²SCAN+rVV10": -1.37, "rev-vdW-DF2": -0.61, "optB88-vdW": -0.78, "spread": "0.76 eV (55%)"}, "vibrations": "estimated", "log10_prefactor_per_second_at_250_C": 15.2, "notes_on_the_results": {"doubts": ["By r²SCAN+rVV10 at 250 °C its H could return within a second, so its rate holds only if that H is carried off.", "Its saddle wasn't followed down to the reactants and the products."]}}}, "SiO₂": "The cell holds one molecule, so this is the clean surface."}, "comparison": {"about": "These are calculated steps on ideal slabs, and no forecast of whether or where a film grows, even where the methods agree. A rule that we built on such steps called 22 of 50 published cases of selective deposition rightly (44%), where always saying “no selectivity” gets 25. What follows comes from the same states as the rates above. The precursor's uptake is how often an empty site gains it for at least a second. Where the bound molecule stays that long, every collision is assumed to count, less any that a calculated saddle before that state turns back. Otherwise it's the collisions times the chance of its likeliest reaction that leaves its central atom there. It has a range where a product can fall back or carry that atom off, or where the whole molecule, if it ignored its neighbours, would fill most sites but leaves within a second, as the further step that uses that state up takes a second or no time. Where r²SCAN+rVV10 has a by-product leave within that second, its calculated exit is the further step, and gives no range. By our own criterion the inhibitor stays where a lone molecule takes the layer's form within 100 s at 100 Pa, and then can't return to the gas within a second. A form that loses an H to a metal, or an acidic one to a bare metallic nitride's N or a metal's adsorbed O (whose hop to the metal is assumed), stays instead unless it's over 0.2 eV uphill in free energy, with that H adsorbed or gone as H₂ at 0.1 Pa, and always where we lack the H's energy. The layer is then taken to be complete, unless heat removes one of its molecules, or takes one over the top of a scission on a metal (other than a β hydrogen's), within a second, which may only thin it, and the precursor then has no rate. Nor has it where a form that wouldn't last crosses such a top, or loses one of two fragments other than H, sooner than it returns to the gas. Otherwise, where no form stays the surface is taken to be clean, though a few molecules may still break there, and where only another form does, whose layer wasn't calculated, the precursor has no rate. A layer is full by our own cut-off on what a further molecule gains, and a missing molecule's site is as it was before the inhibitor came. Further bonds, cross-links and reactions of a molecule's leftover ligands are left out, and only a few sorts of loss were searched. A form that has given off a by-product is assumed not to return, though on a hydroxylated oxide it might, by taking a neighbouring OH's proton.", "the_inhibitor's_fate": {"Cu(111)": {"r²SCAN+rVV10": ["stays", "stays", "is thinned by heat"], "rev-vdW-DF2": ["stays", "is thinned by heat", "stays in another form"], "optB88-vdW": ["stays", "stays", "stays in another form"]}, "SiO₂": {"note": "These leave out its decomposition, which has no calculated rate.", "r²SCAN+rVV10": ["stays", "stays", "doesn't stay"], "rev-vdW-DF2": ["stays", "stays", "doesn't stay"], "optB88-vdW": ["stays", "stays", "stays"], "HSE06-D3(BJ)": ["stays", "stays", "has no known fate (its layer's energies and a lone molecule's disagree)"], "ωB97M-V": ["stays", "stays", "doesn't stay"]}}, "at_250_C": {"the inhibitor": "By r²SCAN+rVV10, on Cu(111) the inhibitor stays, and on SiO₂ it stays. On Cu(111) the full layer's last molecule desorbs in about 10^2 s. On Cu(111) a lone molecule also reacts with the face, which this layer of whole molecules leaves out. On Cu(111) no rate is given for the layer's loss by H₂O. On SiO₂ one more molecule would still lower the free energy, by about 0.2 eV, so a real layer may be denser, and may block better. On SiO₂ the layer that we call full hides only 36% of the face, not counting any groups of the face's own. On SiO₂ no rate is given for the layer's loss by heat or H₂O. By rev-vdW-DF2, on Cu(111) it is thinned by heat."}}, "run_times": {"about": "Measured hours of all the calculations that this pair draws on, most of which other records share. A card is a GPU.", "programs": ["dft", "dft", "PET-MAD-S 1.6.0", "simple-dftd3 1.7"], "r²SCAN+rVV10": {"core_hours": 1010.9}, "rev-vdW-DF2": {"core_hours": 128.43}, "optB88-vdW": {"core_hours": 138.53}, "HSE06-D3(BJ)": {"core_hours": 13.8, "card_hours": 0.01}, "ωB97M-V": {"core_hours": 56.36, "card_hours": 0.03}, "searches, and other runs": {"core_hours": 242.68, "card_hours": 0.12}}}